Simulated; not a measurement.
{"formula": "KNbV2O8", "space_group": "Pnma", "property": "orbital make-up of the electronic states", "method": {"name": "r²SCAN, with Löwdin's projections of the states", "program": "our DFT code", "known_error": "In our tests on 61 crystals, our DFT code and VASP agreed within 0.05 eV on a centre and 1 point on a share nine times in ten, but another choice of orbitals often changes a share by 10 to 60% of itself, and typically moves a centre by 0.1 eV, or by 0.3 for an early metal's d and 0.7 for a metal's p."}, "notes": ["Our DFT code projects the states on free atoms' orbitals, made orthogonal by Löwdin's method, and our own script averages over energy, so counts and shares are approximate.", "A shell's centre is the mean energy of the middle 80% of its filled states, over all its element's atoms, and its marks are the means around their 10% and 90% points. Its count includes its share of the bonds, so a formally empty shell has one too.", "What a shell has below the lowest energy that is counted, as in the 2s bands of N, O and F, is left out, so its count can be short.", "Energies are from the valence-band top, and states are counted down to −12 eV, or −17 for K 3p. A shell may have gaps between its marks, so its centre is a mean and needn't be a level. Weight in a distant band can pull a mark far out, and the centre too.", "The shares of the highest filled and the lowest empty state are means over any states that are degenerate with them. Those within 0.3 eV can differ, since a flatter band nearby can outweigh that state.", "The rest of the states lies in shells that aren't named, such as most elements' outer s, or in no orbital, as between the atoms. Most metals' empty p shells aren't projected on, so their neighbours' counts and shares take in part of that weight.", "The remaining notes are on the crystal's structure and ground state.", "In a chromate or an alkali metal's vanadate, the gap in r²SCAN can be too wide, as four were by 15 to 23% in our tests."], "structure": {"cell": {"a": 15.12, "b": 5.585, "c": 8.62}, "sites": [["K", "4c", 0.1263, 0.25, 0.0488], ["Nb", "4c", 0.3793, 0.25, 0.1784], ["V", "4c", 0.2113, 0.25, 0.4769], ["V", "4c", 0.4757, 0.25, 0.7867], ["O", "4c", 0.1301, 0.25, 0.3571], ["O", "4c", 0.3105, 0.25, 0.3699], ["O", "4c", 0.3923, 0.25, 0.6706], ["O", "4c", 0.443, 0.25, 0.9788], ["O", "8d", 0.0425, 0.0019, 0.76], ["O", "8d", 0.2036, 0.5072, 0.5905]], "relaxed_in": "r²SCAN", "starting_structure": "a calculated one from the Materials Project"}, "values": {"filled_shells": {"K 3p": {"electrons_per_atom": 6.0, "centre_eV": -11.0, "lower_mark_eV": -11.0, "upper_mark_eV": -11.0}, "Nb 4d": {"electrons_per_atom": 2.4, "centre_eV": -3.65, "lower_mark_eV": -4.7, "upper_mark_eV": -1.6}, "V 3d": {"electrons_per_atom": 2.9, "centre_eV": -2.85, "lower_mark_eV": -4.3, "upper_mark_eV": -1.5}, "O 2p": {"electrons_per_atom": 4.8, "centre_eV": -1.97, "lower_mark_eV": -4.0, "upper_mark_eV": -0.4}}, "shares_within_0.3_eV_of_the_valence_band_top_percent": {"O 2p": 98, "V 3d": 1, "the rest": 1}, "shares_within_0.3_eV_of_the_conduction_band_bottom_percent": {"V 3d": 48, "Nb 4d": 36, "O 2p": 13, "the rest": 3}, "shares_of_the_highest_filled_state_percent": {"O 2p": 98, "V 3d": 1, "the rest": 1}, "shares_of_the_lowest_empty_state_percent": {"V 3d": 49, "Nb 4d": 38, "O 2p": 11, "the rest": 2}}, "ground_state": {"method": "r²SCAN", "program": "our DFT code", "energy_above_hull_meV_per_atom": 0, "magnetic_order": "none"}, "notes_on_the_results": {"notes": ["The highest energy at which K 3p holds most of the states is −10.96 eV, and the next band begins 6.10 eV above that."]}, "run_times": {"this_property": ["Our DFT code, r²SCAN single point with density of states (48 atoms, 45 k-points, 280-point k-mesh for the density of states): 2.5 min on 16 vCPUs (AMD EPYC)."]}}